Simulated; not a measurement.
{"formula": "Sc2MnZn16", "space_group": "R3m", "property": "Bader charges", "method": {"name": "r²SCAN, with Bader's analysis of the density", "program": "our DFT code", "known_error": "In our tests on over 100 crystals, our DFT code's and VASP's mean charges of an element differed by 0.01 e in the median, and by about 0.3 e at most, in perchlorates, where our DFT code's match a calculation with all the electrons."}, "notes": ["Sites are numbered by element in the order of the structure's list, and are given only where an element's atoms differ by 0.05 e or more.", "A Bader charge is not an oxidation state: in a salt it's usually smaller, and in an alloy it also counts how the atoms share the space.", "Our own script averages the atoms' charges, and gives any maximum of the density on a bond between two like atoms of a non-metal or metalloid to those atoms.", "Electrons between the atoms, as in an electride, count as an atom's unless the density has a maximum there.", "The remaining notes are on the crystal's structure and ground state.", "r²SCAN can give a metal moments that are too large, or that the real one lacks, and can choose the wrong order."], "structure": {"cell": {"a": 8.745, "c": 12.895}, "sites": [["Sc", "3a", 0, 0, 0], ["Sc", "3a", 0, 0, 0.3295], ["Mn", "3a", 0, 0, 0.5686], ["Zn", "3a", 0, 0, 0.7721], ["Zn", "9b", 0.1648, 0.8352, 0.1456], ["Zn", "9b", 0.1668, 0.8332, 0.496], ["Zn", "9b", 0.1747, 0.8253, 0.8446], ["Zn", "18c", 0.0345, 0.368, 0.3289]], "relaxed_in": "r²SCAN", "starting_structure": "a calculated one from the Alexandria database"}, "values": {"mean_charges_e": {"Sc": 1.53, "Mn": 0.38, "Zn": -0.21}, "charges_of_unlike_sites_e": {"Zn1": -0.22, "Zn2": -0.26, "Zn3": -0.2, "Zn4": -0.21, "Zn5": -0.2}, "mean_basin_volumes_Å3": {"Sc": 12.9, "Mn": 14.1, "Zn": 15.3}}, "ground_state": {"method": "r²SCAN", "program": "our DFT code", "energy_above_hull_meV_per_atom": 14, "magnetic_order": "antiferromagnetic"}, "run_times": {"this_property": ["Our DFT code, r²SCAN single point with Bader charges (38 atoms, 200 k-points, spin-polarised): 2.6 min on 16 vCPUs (AMD EPYC)."]}}